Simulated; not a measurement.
{"formula": "KFeTi2O6", "space_group": "C2/c", "property": "orbital make-up of the electronic states", "method": {"name": "r²SCAN+U (U = 2.5 eV on Fe and 1.4 eV on Ti), with Löwdin's projections of the states", "program": "our DFT code", "known_error": "In our tests on eleven compounds of Cr to Ni, VASP's U, which acts on other orbitals than our DFT code's, gave the d states 1 to 9 points more of the valence edge, in one made the lowest empty state another band's, and moved the d states' centre up by up to 0.4 eV and the anion's p down by up to 0.6 in the five where those were compared, while another choice of orbitals often changes a share by 10 to 60% of itself."}, "notes": ["Our DFT code projects the states on free atoms' orbitals, made orthogonal by Löwdin's method, and our own script averages over energy, so counts and shares are approximate.", "A shell's centre is the mean energy of the middle 80% of its filled states, over all its element's atoms, and its marks are the means around their 10% and 90% points. Its count includes its share of the bonds, so a formally empty shell has one too.", "What a shell has below the lowest energy that is counted, as in the 2s bands of N, O and F, is left out, so its count can be short.", "Energies are from the valence-band top, and states are counted down to −12 eV, or −17 for K 3p. A shell may have gaps between its marks, so its centre is a mean and needn't be a level. Weight in a distant band can pull a mark far out, and the centre too.", "The U lowers the filled states of the shell that it acts on and raises the empty ones, so these figures depend on its size.", "The shares of the highest filled and the lowest empty state are means over any states that are degenerate with them. Those within 0.3 eV can differ, since a flatter band nearby can outweigh that state.", "The rest of the states lies in shells that aren't named, such as most elements' outer s, or in no orbital, as between the atoms. Most metals' empty p shells aren't projected on, so their neighbours' counts and shares take in part of that weight.", "The remaining notes are on the crystal's structure and ground state.", "In our tests on oxides, the gap in r²SCAN with a U missed measured ones by 0.5 eV on average, and was about as often too wide as too narrow.", "r²SCAN+U can choose the wrong magnetic order, or give one to a crystal that really has none."], "structure": {"cell": {"a": 9.259, "b": 11.535, "c": 6.235, "beta": 112.7}, "sites": [["K", "4e", 0, 0.105, 0.25], ["Fe", "4e", 0, 0.7999, 0.25], ["Ti", "8f", 0.142, 0.422, 0.1599], ["O", "8f", 0.0801, 0.2825, 0.0278], ["O", "8f", 0.1174, 0.4605, 0.4444], ["O", "8f", 0.1471, 0.096, 0.7196]], "relaxed_in": "r²SCAN+U (U = 2.5 eV on Fe and 1.4 eV on Ti)", "starting_structure": "a calculated one from the Alexandria database"}, "values": {"filled_shells": {"K 3p": {"electrons_per_atom": 6.0, "centre_eV": -11.04, "lower_mark_eV": -11.1, "upper_mark_eV": -11.0}, "Fe 3d": {"electrons_per_atom": 5.7, "centre_eV": -4.8, "lower_mark_eV": -5.9, "upper_mark_eV": -1.0}, "Ti 3d": {"electrons_per_atom": 2.0, "centre_eV": -2.74, "lower_mark_eV": -3.8, "upper_mark_eV": -1.0}, "O 2p": {"electrons_per_atom": 5.0, "centre_eV": -2.02, "lower_mark_eV": -3.8, "upper_mark_eV": -0.4}}, "shares_within_0.3_eV_of_the_valence_band_top_percent": {"O 2p": 84, "Fe 3d": 10, "Ti 3d": 3, "the rest": 3}, "shares_within_0.3_eV_of_the_conduction_band_bottom_percent": {"Fe 3d": 69, "Ti 3d": 22, "O 2p": 7, "the rest": 2}, "shares_of_the_highest_filled_state_percent": {"O 2p": 87, "Fe 3d": 9, "Ti 3d": 2, "the rest": 2}, "shares_of_the_lowest_empty_state_percent": {"Fe 3d": 55, "Ti 3d": 39, "O 2p": 4, "the rest": 2}}, "ground_state": {"method": "r²SCAN+U", "program": "our DFT code", "energy_above_hull_meV_per_atom": 75, "magnetic_order": "antiferromagnetic"}, "notes_on_the_results": {"notes": ["The highest energy at which K 3p holds most of the states is −10.93 eV, and the next band begins 4.95 eV above that."]}, "run_times": {"this_property": ["Our DFT code, r²SCAN+U single point with density of states (40 atoms, 48 k-points, 336-point k-mesh for the density of states, spin-polarised): 9.5 min on 16 vCPUs (Intel Xeon)."]}}